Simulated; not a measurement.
{"formula": "LaY3Se6", "space_group": "P2_1/m", "property": "lattice thermal conductivity", "of": {"temperature_K": 600}, "method": {"name": "the phonons' Boltzmann equation with three-phonon, four-phonon and isotope scattering, and wave-like tunnelling between branches, on forces from r²SCAN+rVV10", "program": "The DFT code, phono3py 4.13 and FourPhonon 1.3, with our own scripts for the force constants", "known_error": "In our test of r²SCAN near 300 K on 44 crystals that are bonded in three dimensions, it lay typically 13% above single crystals' measured values and 50% above polycrystals', and one in ten was off by a factor of 2."}, "notes": ["The crystal is taken as perfectly ordered, and any mixing of its elements on one kind of site, as in a solid solution, would usually lower the conductivity, and greatly if their masses differ widely.", "The conductivity is a mean over directions, for the perfect lattice as it is at 0 K, whether or not that survives to this temperature.", "The force constants were fitted to the forces in 70 randomly displaced supercells, with Born charges found by perturbation theory with r²SCAN.", "The strongest bonds set the cubic forces' share, which says little of a loosely held atom.", "The carriers' medians are weighted by the heat that each mode carries, and that of the free path needn't be the product of the other two. These medians follow whichever modes still carry the heat, so more scattering can raise them.", "Branches are counted from the lowest at each wavevector.", "The phonons' mesh has 325 wavevectors, and a listed mode's share of the heat is that of all its equivalent wavevectors together. The modes nearest Γ also stand for the longer waves that the mesh misses, so their shares, and those of the lowest frequencies, depend on the mesh.", "Tunnelling between branches is in the conductivity, and is left out of the shares of the heat and of the medians.", "An element's sites are numbered in the order in which the structure lists them.", "Wavevectors q are in the reciprocal axes of the conventional cell."], "caution": "The crystal's structure or ground state is in some doubt; see the notes after the results.", "values": {"conductivity_W_per_m_K": 1.4, "conductivity_by_axis_W_per_m_K": {"a": 1.1, "b": 1.8, "c": 1.3}, "isotopically_pure_conductivity_W_per_m_K": 1.4, "conductivity_in_100_nm_grains_W_per_m_K": 1.2, "conductivity_by_axis_within_one_100_nm_grain_W_per_m_K": {"a": 0.91, "b": 1.6, "c": 1.1}, "frequency_below_which_heat_is_carried_in_100_nm_grains_cm-1": {"50%": 54, "90%": 123}, "percent_of_heat_by_the_lowest_three_branches_in_100_nm_grains": 49, "lattice_thermal_diffusivity_mm2_per_s": 0.93, "isochoric_heat_capacity_MJ_per_m3_K": 1.52, "heat_carriers": {"median_free_path_nm": 10, "median_speed_km_per_s": 2.1, "median_lifetime_ps": 5.1, "percent_of_heat_capacity_that_carries_half_the_heat": 1.3}, "frequency_below_which_heat_is_carried_cm-1": {"50%": 45, "90%": 113}, "percent_of_heat_by_frequency_cm-1": {"0 to 20": 11, "20 to 40": 33, "40 to 60": 20, "60 to 80": 13, "80 to 100": 9, "100 to 120": 5, "120 to 140": 2, "140 to 160": 2, "over 160": 5}, "percent_of_heat_by_branch": {"1": 17, "2": 20, "3": 20, "4": 4, "5": 3, "6": 4, "7 to 60": 32}, "modes_that_carry_the_most_heat": [{"branch": 3, "at": "q = (0, 1/13, 0)", "equivalent_wavevectors": 2, "frequency_cm-1": 28, "speed_km_per_s": 4.4, "lifetime_ps": 20, "percent_of_heat": 3.3}, {"branch": 3, "at": "q = (0, 0, 1/5)", "equivalent_wavevectors": 2, "frequency_cm-1": 27, "speed_km_per_s": 4.6, "lifetime_ps": 18, "percent_of_heat": 2.9}, {"branch": 3, "at": "q = (0, 1/13, 1/5)", "equivalent_wavevectors": 4, "frequency_cm-1": 38, "speed_km_per_s": 4.3, "lifetime_ps": 9.8, "percent_of_heat": 2.4}, {"branch": 3, "at": "q = (1/5, 0, 0)", "equivalent_wavevectors": 2, "frequency_cm-1": 27, "speed_km_per_s": 4.2, "lifetime_ps": 16, "percent_of_heat": 2.2}, {"branch": 1, "at": "q = (0, 0, 1/5)", "equivalent_wavevectors": 2, "frequency_cm-1": 14, "speed_km_per_s": 2.5, "lifetime_ps": 40, "percent_of_heat": 1.8}, {"branch": 3, "at": "q = (1/5, 1/13, −1/5)", "equivalent_wavevectors": 4, "frequency_cm-1": 40, "speed_km_per_s": 4.2, "lifetime_ps": 7.0, "percent_of_heat": 1.6}, {"branch": 3, "at": "q = (1/5, 1/13, 0)", "equivalent_wavevectors": 4, "frequency_cm-1": 35, "speed_km_per_s": 3.8, "lifetime_ps": 7.7, "percent_of_heat": 1.5}, {"branch": 2, "at": "q = (0, 1/13, 1/5)", "equivalent_wavevectors": 4, "frequency_cm-1": 22, "speed_km_per_s": 2.5, "lifetime_ps": 18, "percent_of_heat": 1.5}], "heat_capacity_weighted_anharmonic_linewidth_percent_of_frequency": 2.7, "cubic_forces_at_classical_thermal_displacements_percent_of_harmonic": 25, "four_phonon_percent_of_heat_carrying_phonons_scattering": 9, "tunnelling_percent_of_conductivity": 21}, "structure": {"cell": {"a": 11.585, "b": 4.147, "c": 11.878, "beta": 109.15}, "sites": [["La", "2e", 0.0496, 0.25, 0.196], ["Y", "2e", 0.1597, 0.25, 0.5868], ["Y", "2e", 0.4422, 0.25, 0.3339], ["Y", "2e", 0.6799, 0.25, 1], ["Se", "2e", 0.1195, 0.25, 0.9646], ["Se", "2e", 0.3917, 0.25, 0.5567], ["Se", "2e", 0.4813, 0.25, 0.1141], ["Se", "2e", 0.7342, 0.25, 0.7712], ["Se", "2e", 0.8024, 0.25, 0.2501], ["Se", "2e", 0.9163, 0.25, 0.5931]], "relaxed_in": "r²SCAN+rVV10", "starting_structure": "a calculated one from the Alexandria database"}, "ground_state": {"method": "r²SCAN+rVV10", "program": "dft", "energy_above_hull_meV_per_atom": 0, "magnetic_order": "none"}, "notes_on_the_results": {"notes": ["The conductivity would be 9% higher without four-phonon scattering, and 1% lower in the relaxation-time approximation.", "Our own correction for the longest sound waves, which phono3py's mesh samples poorly, gives 10% of the conductivity.", "The grains' walls are taken to scatter every phonon. The conductivity in grains includes 0.29 W/(m K) of tunnelling, which was calculated again with the walls' scattering added to the modes' widths. The values by axis within one grain include tunnelling.", "Tunnelling isn't calculated again for the mean values without four-phonon scattering and with one isotope of each element, but is held at 0.29 W/(m K).", "By the fitted force constants, the lowest optical mode at Γ is 42 cm⁻¹, moving the atoms mostly along b, with 55% of its kinetic energy on Se (18% on Se5 and 15% on Se3) and 43% on Y (23% on Y1 and 13% on Y3); and the lowest mode of the waves that double the cell, at q = (1/2, 0, 0), is 25 cm⁻¹, moving the atoms mostly along b, with 52% of its kinetic energy on Se (21% on Se5 and 18% on Se6), 28% on Y (24% on Y1) and 20% on La. Under 40 cm⁻¹ the fit can be off by tens of cm⁻¹, and can hide a weak instability. A mode can be low because its atoms are heavy, so these shares needn't show which atom is held most loosely.", "A separate calculation of its harmonic spectrum, by frozen waves, found no imaginary mode at its own wavevectors.", "The remaining notes are on the crystal's structure and ground state.", "At its size, the gap in r²SCAN+rVV10 is typically 20 to 40% too narrow, by our tests, and can be under half the real one."]}, "run_times": {"this_property": ["Drawing of randomly displaced supercells: 1 s on 4 vCPUs (Intel Xeon).", "r²SCAN+rVV10 single point, 74 runs: from 13 s (60 atoms, 4 k-points) to 2.7 min (100 atoms, 2×2×2 k-mesh) on 16 vCPUs, summing to 56 min.", "r²SCAN DFPT permittivity and Born charges with their ground state (20 atoms, 48 k-points, further k-points of its own for the field's response): 5.7 min on 16 vCPUs (Intel Xeon).", "phono3py and FourPhonon, phonon Boltzmann transport with three-phonon scattering and randomly sampled four-phonon processes, after a fit of force constants to given forces (20 atoms, 325 three-phonon q-points): 9.4 min on 16 vCPUs (AMD EPYC).", "Together these used 19 vCPU-hours."]}}